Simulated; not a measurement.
{"formula": "MnSeO4", "space_group": "Cmcm", "property": "refractive index and optical absorption", "method": {"name": "r²SCAN+U by independent particles, moved to HSE06's gap, without excitons, local fields, phonons or spin–orbit coupling", "program": "dft", "known_error": "We have no test on magnets, and in our tests on 54 other crystals with direct gaps over 1.2 eV, it missed the refractive index measured below the gap by 3% on average."}, "notes": ["In a magnet one shift for all transitions is crude, and those within an ion's own shell, which colour many such crystals, are missing.", "The onsets share the error of HSE06's gap. In our tests on eight chalcogenides of divalent manganese, HSE06 missed the measured gap by 0.3 eV on average, and was about 1 eV too narrow in the one oxide.", "The remaining notes are on the crystal's structure and ground state.", "In our tests on oxides of divalent Mn or Ni, the gap in r²SCAN with a U was mostly too narrow, by up to 1.8 eV.", "r²SCAN+U can choose the wrong magnetic order, or give one to a crystal that really has none."], "values": {"refractive_index_at_long_wavelengths": 1.81, "electronic_permittivity": 3.26, "refractive_index_at_589_nm": 1.84, "refractive_index_at_589_nm_by_polarisation": {"along a": 1.83, "along b": 1.84, "along c": 1.84}, "birefringence_at_long_wavelengths": 0.015, "birefringence_at_589_nm": 0.01, "abbe_number": 35, "onset_of_direct_absorption_at_1_per_μm_eV": 4.34, "onset_above_band_gap_eV": 0.68, "onset_of_direct_absorption_at_10_per_μm_eV": 4.91, "direct_absorption_at_589_nm_per_μm": 0, "efficiency_of_an_ideal_solar_cell_0.5_μm_thick_by_direct_absorption_percent": 0.0}, "structure": {"cell": {"a": 5.565, "b": 8.361, "c": 6.816}, "sites": [["Mn", "4a", 0, 0, 0], ["Se", "4c", 0, 0.3539, 0.25], ["O", "8f", 0, 0.2485, 0.0489], ["O", "8g", 0.2436, 0.4706, 0.25]], "relaxed_in": "r²SCAN+U (U = 1.7 eV on Mn)", "starting_structure": "a calculated one from the Materials Project"}, "ground_state": {"method": "r²SCAN+U", "program": "dft", "energy_above_hull_meV_per_atom": 60, "magnetic_order": "antiferromagnetic"}, "notes_on_the_results": {"notes": ["Every transition is moved up by 1.11 eV, which makes the least direct gap 3.94 eV, as in HSE06. The band gap in HSE06 is 3.66 eV, and without phonons nothing is absorbed between the two.", "The transition across r²SCAN+U's least direct gap, at Γ, is forbidden or nearly so: its Kane energy 2|p|²/m is under 0.01 eV. The first transition at that point whose mean Kane energy is 1 eV or more lies 2.04 eV higher.", "Direct absorption that is under 1 per μm, but can still matter in a thick piece, begins at the least direct gap of 3.94 eV.", "Some polarisation reaches 1 per μm at 4.26 eV, and at 4.44 eV all of them do, a spread of 0.18 eV. By axis, it is first reached at 4.26 eV along a, 4.37 eV along b and 4.44 eV along c.", "Up to 11 eV, the mean ε₂, smoothed, has peaks of 1.9 at 5.5 eV, 3.0 at 8.4 eV, 3.2 at 9.3 eV and 3.6 at 10.3 eV."]}, "run_times": {"this_property": ["HSE06 single point with band energies (12 atoms, 48 k-points, bands at 3 k-points, spin-polarised): 33 s on 16 vCPUs (AMD EPYC).", "r²SCAN+U single point with independent-particle optics, 2 runs (12 atoms, 240 k-points, spin-polarised): 26 s (1 k-point for the optics, 30 empty bands) and 4.5 min (46 empty bands) on 16 vCPUs (AMD EPYC).", "Together these used 87 vCPU-minutes."]}}